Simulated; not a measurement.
{"formula": "LiErS2", "space_group": "R-3m", "property": "band gap under pressure", "method": {"name": "r²SCAN, from cells of slightly less and more volume with the shape and atoms relaxed, at 0 K", "program": "our DFT code", "known_error": "In our tests of r²SCAN on nine mostly stiff crystals without moments, the gap's dE/d ln V was on average 1.0 eV from the measured one and its dE/dP 7 meV per GPa, though a soft crystal's error per GPa can be many times that; none of those tests used our PAW files with 4f in the core."}, "notes": ["With 4f held in the core, the band edges are those of the other electrons, and the real crystal may have a 4f level between them.", "The remaining notes are on the crystal's structure and ground state.", "Er is calculated as trivalent, with its 4f electrons held in the core, so their moment and levels are left out. Its PAW file is pslibrary's, regenerated with an added f projector that was set by agreement with VASP.", "The gap in r²SCAN is usually too narrow, but the 4f levels that are left out, above all Pr's and Tb's, can really lie inside a wide gap, and make the real one narrower still."], "caution": "The crystal's structure or ground state is in some doubt; see the notes after the results.", "values": {"gap_slope_with_pressure_meV_per_GPa": -81.7, "gap_slope_with_log_volume_eV": 4.23, "least_direct_gap_slope_with_log_volume_eV": 2.47, "hydrostatic_bulk_modulus_GPa": 51.8}, "structure": {"cell": {"a": 3.865, "c": 18.463}, "sites": [["Li", "3a", 0, 0, 0], ["Er", "3b", 0, 0, 0.5], ["S", "6c", 0, 0, 0.2493]], "relaxed_in": "r²SCAN", "starting_structure": "a calculated one from the Materials Project"}, "ground_state": {"method": "r²SCAN", "program": "our DFT code", "energy_above_hull_meV_per_atom": 0, "band_gap_eV": 2.4, "magnetic_order_without_4f_moments": "none"}, "notes_on_the_results": {"notes": ["With 2% less and more volume (steps of 0.02 in ln V), and the shape and atoms relaxed, the pressure changes by +1.09 and −0.98 GPa, which is a bulk modulus of 51.8 GPa. Each 1% of volume changes a by 0.26% and c by 0.49%.", "The r²SCAN gap changes by −86 meV when squeezed and by +83 meV when stretched, so dE/d ln V is 4.23 eV and dE/dP is −81.7 meV per GPa.", "The least direct gap changes by −51 meV when squeezed and by +48 meV when stretched, so its dE/d ln V is 2.47 eV and its dE/dP is −47.6 meV per GPa.", "The remaining notes are on the crystal's structure and ground state.", "Only estimates put some other structures of this formula higher, so one may still be lower. They rest partly on a stored DFT result in VASP's r²SCAN, shifted by a fit to the scale of our DFT code's r²SCAN, and partly on a structure that a learned potential relaxed, and DFT didn't."]}, "run_times": {"this_property": ["Our DFT code, r²SCAN relaxation in a fixed cell, 5 runs (4 atoms, 500 k-points): from 6 s (1 step) to 10 s (3 steps) on 4 vCPUs (AMD EPYC), summing to 38 s.", "Our DFT code, r²SCAN single point with band energies, 3 runs (4 atoms, 108 k-points, bands at 36 k-points): 6 to 7 s each on 4 vCPUs (AMD EPYC), summing to 19 s.", "Together these used 3.8 vCPU-minutes."]}}